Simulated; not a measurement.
{"subject": "Diffusion of one Bi adatom at a close-packed step of Ag(100)", "series": ["Adatoms at a close-packed step of Ag(100), in which the adatom changes", "Bi adatoms at a close-packed step of metals' fcc (100) faces, in which the substrate's metal changes"], "substrate": "The cell has Ag₈₀ and one adatom, in 11.53 × 13.21 Å at 84°, and is 24.0 Å high. It was cut from the fcc crystal (a = 4.077 Å in r²SCAN+rVV10), with close-packed rows along x, and its lowest 40 atoms are held. The slab is the vicinal (9 1 1) face, whose straight steps have no kinks and lie only four or five rows apart. The clean slab was relaxed in each semilocal method, also from one random shake, which found nothing lower by over 0.02 eV. No other reconstruction was tried, whatever the real face does.", "method": {"r²SCAN+rVV10": "Plane-wave PAW in the DFT code, with a cutoff of 450 eV (the middle of a smooth one), 3 × 3 k-points centred on Γ, Gaussian smearing of 0.15 eV extrapolated to zero, and a dipole correction. Spin is collinear, with a free moment. Each site and saddle is converged to 0.03 eV/Å on DFT's own forces, and each saddle's DFT curvature along its path is negative or nearly zero, unless a doubt says otherwise. Forces had an SCF tolerance of 1e-6 eV an atom, which is looser than the default. Each energy had the default, and the program's search for lower electronic states.", "PBEsol": "Converged in the same way at its own lattice constant (-0.6%), with a cutoff of 420 eV. Its points began at r²SCAN+rVV10's, and it had no search of its own for other sites or paths.", "RPBE": "Converged in the same way at its own lattice constant (+3.3%), with a cutoff of 420 eV. Its points began at r²SCAN+rVV10's, and it had no search of its own for other sites or paths.", "search": "The learned potential PET-MAD-S v1.6.0, corrected to this case's 25 r²SCAN+rVV10 points, proposed the structures. From 19 unlike places it found 4 sites and traced 6 paths between sites, and 1 exchange with one surface atom, of which DFT followed the lowest if it came within about 0.6 eV of the hops. Every energy here is DFT's, but which sites a saddle joins, and the stability of each point in other directions, rest on that corrected potential.", "left_out": "The energies have no zero-point or thermal part, and no spin–orbit coupling. The cell is neutral, and the surface has no defects but those named."}, "known_errors": ["Against 5 measured barriers along steps, r²SCAN+rVV10's median error is 35% (0.27 eV), and against 10 measured Ehrlich–Schwoebel barriers it is 0.15 eV (120% of their mean size), with 0.68 eV the worst. PBEsol's are 39% and 136%, and RPBE's 30% and 98%. Always guessing the median measured value would err by 18% and 0.05 eV (44%), so both miss our marks. It was noticed afterwards that one measured descent probably counts from a trap at the step's brink. Counted so, r²SCAN+rVV10's median error falls to 0.10 eV (85%), which still misses. Real steps have kinks, at which descent can be easier. On flat faces, mostly of metals, r²SCAN+rVV10's barriers have a median error of 26% against 87 measurements, which misses our mark of 20%.", "Against 26 measured adsorption energies of metal atoms, nearly all on metals, r²SCAN+rVV10's median error is 26% (0.53 eV; always guessing the measured median gives 15%), and it binds too strongly in 21. That misses our mark of 10%.", "A harder search from other starts, begun on another potential, was made for 7 random cases of this sort (1 slower one had not ended, and may do worse). It changed none of 27 barriers by over 0.03 eV, and 1 more had a value in only one of the searches. Rearranged structures are only met by chance, and it met one over 0.1 eV below the usual search's lowest in none of those cases.", "In 4 random cases at steps, one more layer with a finer k-mesh and more vacuum changed barriers by a mean of 0.02 eV (4% of their mean size) and at most 0.05 eV, and adsorption energies by a mean of 0.01 eV (1% or less of their mean size) and at most 0.01 eV. It changed one case's Ehrlich–Schwoebel barriers by more, from +0.09 to -0.06 eV by a hop, and from -0.07 to -0.16 by exchange. Wider terraces weren't tried. "], "meanings": "An adsorption energy is from the clean slab and the free atom, and is negative where the atom binds. The terrace's hop runs along the step, between the first and second rows behind the edge's own. A barrier for descending counts from the lowest site at the brink, or from the terrace's if the brink has none. An Ehrlich–Schwoebel barrier is the descent's saddle less that of the terrace's hop. In an exchange the adatom takes the place of an atom of the edge, and pushes it out to the step's foot. Exchange on the terrace and along the foot isn't covered, though on some (100) faces it is the terrace's easier move.", "energies_eV": {"barrier for hopping on the terrace": {"r²SCAN+rVV10": 0.677, "PBEsol": 0.7, "RPBE": 0.631}, "barrier for hopping along the step's foot": {"r²SCAN+rVV10": 0.314, "PBEsol": 0.329, "RPBE": 0.283}, "barrier for descending by a hop": {"r²SCAN+rVV10": 1.09, "PBEsol": 1.138, "RPBE": 0.961}, "Ehrlich–Schwoebel barrier, by a hop": {"r²SCAN+rVV10": 0.395, "PBEsol": 0.408, "RPBE": 0.309}, "barrier for descending by exchange": {"r²SCAN+rVV10": 0.516, "PBEsol": 0.544, "RPBE": 0.431}, "Ehrlich–Schwoebel barrier, by exchange": {"r²SCAN+rVV10": -0.178, "PBEsol": -0.186, "RPBE": -0.221}, "energy at the step's foot, from the terrace": {"r²SCAN+rVV10": -0.235, "PBEsol": -0.24, "RPBE": -0.101}, "adsorption energy at the step's foot": {"r²SCAN+rVV10": -3.172, "PBEsol": -3.521, "RPBE": -2.374}}, "agreement_between_methods": ["The barrier for hopping along the step's foot spans 0.046 eV among these 3 methods, or 15% of their mean size.", "The adsorption energy at the step's foot spans 1.147 eV among these 3 methods, or 38% of their mean size.", "Of descent by a hop and descent by exchange, descent by exchange is lower in r²SCAN+rVV10, PBEsol and RPBE.", "They agree on the sign of each energy that more than one of them gives."], "rates_per_second": {"about": "At 25, 100, 250 and 400 °C, for crossing one copy of that saddle from the site that its barrier counts from, by transition-state theory with no tunnelling or recrossing. Every method takes r²SCAN+rVV10's prefactors, which treat the adatom alone, on a held slab, as a quantum harmonic oscillator. The prefactors haven't been checked against measurements, and an error of 0.1 eV in a barrier changes a rate 49-fold at 25 °C and 5.6-fold at 400 °C.", "hopping on the terrace": {"prefactor": "1.6e12, 1.6e12, 1.6e12, 1.6e12 (from vibrations of 1.9, 1.9 and 2.8 THz at the site, and 2.2 and 3.1 THz across the saddle)", "r²SCAN+rVV10": "5.7e0, 1.1e3, 4.8e5, 1.4e7", "PBEsol": "2.3e0, 5.6e2, 2.9e5, 9.1e6", "RPBE": "3.4e1, 4.8e3, 1.3e6, 3.0e7", "fastest_over_slowest": "15, 8.5, 4.6, 3.3"}, "hopping along the step's foot": {"prefactor": "1.6e12, 1.6e12, 1.6e12, 1.6e12 (from vibrations of 1.6, 2.0 and 2.6 THz at the site, and 1.8 and 2.8 THz across the saddle)", "r²SCAN+rVV10": "7.9e6, 9.2e7, 1.5e9, 7.1e9", "PBEsol": "4.4e6, 5.8e7, 1.1e9, 5.5e9", "RPBE": "2.6e7, 2.4e8, 3.0e9, 1.2e10", "fastest_over_slowest": "6, 4.2, 2.8, 2.2"}, "descending by a hop": {"prefactor": "1.9e12, 1.9e12, 1.9e12, 1.9e12 (from vibrations of 1.9, 1.9 and 2.9 THz at the site, and 2.0 and 2.9 THz across the saddle)", "r²SCAN+rVV10": "7.0e-7, 3.5e-3, 5.9e1, 1.3e4", "PBEsol": "1.1e-7, 7.9e-4, 2.0e1, 5.6e3", "RPBE": "1.1e-4, 1.9e-1, 1.0e3, 1.2e5", "fastest_over_slowest": "9.8e2, 2.5e2, 51, 21"}, "descending by exchange": {"prefactor": "1.6e12, 1.6e12, 1.6e12, 1.6e12 (assumed to be that for hopping on the terrace, so these rates may be tenfold off or more)", "r²SCAN+rVV10": "3.0e3, 1.7e5, 1.7e7, 2.2e8", "PBEsol": "1.0e3, 7.1e4, 9.1e6, 1.3e8", "RPBE": "8.2e4, 2.4e6, 1.1e8, 9.4e8", "fastest_over_slowest": "81, 34, 12, 7"}}, "sites_and_saddles_in_r²SCAN+rVV10": {"terrace site": {"nearest_neighbours_A": "4 Ag at 2.82", "distance_beyond_the_edge's_row_A": -4.27, "height_over_the_edge's_row_A": 1.98, "most_displaced_atom_of_the_slab": "Ag, by 0.11 Å", "adatom's_Bader_charge_e": 0.07, "adatom's_Hirshfeld_moment_muB": 0.0, "change_in_the_work_function_eV": 0.11, "atoms_around_the_adatom_A": "Bi 0.00 0.00 0.00; Ag -1.50 -1.18 -2.08; Ag 1.51 -1.19 -2.07; Ag -1.50 1.76 -1.62; Ag 1.50 1.75 -1.63; Ag 0.00 0.61 -3.86"}, "saddle on the terrace": {"energy_over_the_terrace_site_eV": 0.677, "nearest_neighbours_A": "2 Ag at 2.68", "distance_beyond_the_edge's_row_A": -4.24, "height_over_the_edge's_row_A": 2.12, "most_displaced_atom_of_the_slab": "Ag, by 0.25 Å", "adatom's_Bader_charge_e": 0.05, "adatom's_Hirshfeld_moment_muB": 0.0, "change_in_the_work_function_eV": 0.11, "adatom's_rough_share_of_the_motion_along_the_path": 0.91, "atoms_around_the_adatom_A": "Bi 0.00 0.00 0.00; Ag 0.00 1.93 -1.86; Ag 0.00 -1.29 -2.35; Ag 2.84 1.67 -1.75; Ag -2.84 1.68 -1.75; Ag -2.84 -1.12 -2.19; Ag 2.85 -1.14 -2.19"}, "site at the brink": {"energy_over_the_terrace_site_eV": -0.017, "nearest_neighbours_A": "2 Ag at 2.82, 2 Ag at 2.83", "distance_beyond_the_edge's_row_A": -1.34, "height_over_the_edge's_row_A": 1.95, "most_displaced_atom_of_the_slab": "Ag, by 0.10 Å", "adatom's_Bader_charge_e": 0.06, "adatom's_Hirshfeld_moment_muB": 0.0, "change_in_the_work_function_eV": 0.17, "atoms_around_the_adatom_A": "Bi 0.00 0.00 0.00; Ag -1.49 1.70 -1.68; Ag 1.49 1.70 -1.68; Ag 1.50 -1.25 -2.05; Ag -1.49 -1.25 -2.05; Ag 0.00 0.57 -3.85"}, "saddle of the descent by a hop": {"energy_over_the_terrace_site_eV": 1.072, "nearest_neighbours_A": "2 Ag at 2.69", "distance_beyond_the_edge's_row_A": 0.75, "height_over_the_edge's_row_A": 2.03, "most_displaced_atom_of_the_slab": "Ag, by 0.14 Å", "adatom's_Bader_charge_e": 0.07, "adatom's_Hirshfeld_moment_muB": 0.69, "cell's_moment_muB": 0.7, "change_in_the_work_function_eV": 0.18, "adatom's_rough_share_of_the_motion_along_the_path": 0.93, "atoms_around_the_adatom_A": "Bi 0.00 0.00 0.00; Ag -1.58 -0.44 -2.13; Ag 1.58 -0.44 -2.13; Ag 0.00 1.41 -3.68; Ag 1.45 -3.25 -2.49; Ag -1.44 -3.25 -2.49"}, "saddle of the descent by exchange": {"energy_over_the_terrace_site_eV": 0.499, "nearest_neighbours_A": "1 Ag at 2.75, 1 Ag at 2.76, 1 Ag at 2.82, 1 Ag at 3.24", "distance_beyond_the_edge's_row_A": -0.74, "height_over_the_edge's_row_A": 1.43, "most_displaced_atom_of_the_slab": "Ag, by 1.63 Å, with its neighbours 1 Ag at 2.66, 1 Ag at 2.75, 1 Bi at 2.76, 1 Ag at 2.98 Å", "adatom's_Bader_charge_e": 0.07, "adatom's_Hirshfeld_moment_muB": 0.0, "change_in_the_work_function_eV": 0.06, "adatom's_rough_share_of_the_motion_along_the_path": 0.45, "atoms_around_the_adatom_A": "Bi 0.00 0.00 0.00; Ag -0.80 -2.00 -1.72; Ag -0.87 2.49 -0.80; Ag 2.29 1.05 -1.26; Ag 2.14 -1.82 -1.63; Ag 0.73 -0.08 -3.39; Ag -3.41 1.02 -1.27; Ag -2.08 -0.11 -3.42; Ag 0.79 2.76 -2.98"}, "site at the step's foot": {"energy_over_the_terrace_site_eV": -0.235, "nearest_neighbours_A": "4 Ag at 2.90, 1 Ag at 2.93", "distance_beyond_the_edge's_row_A": 2.94, "height_over_the_edge's_row_A": 0.12, "most_displaced_atom_of_the_slab": "Ag, by 0.10 Å", "adatom's_Bader_charge_e": 0.05, "adatom's_Hirshfeld_moment_muB": 0.0, "change_in_the_work_function_eV": 0.07, "atoms_around_the_adatom_A": "Bi 0.00 0.00 0.00; Ag 1.48 1.78 -1.75; Ag -1.51 -1.07 -2.23; Ag -1.48 1.78 -1.74; Ag 1.51 -1.07 -2.23; Ag 0.00 -2.88 -0.53; Ag 0.00 0.64 -4.03; Ag 2.89 -2.89 -0.55; Ag -2.89 -2.88 -0.55"}, "saddle along the step's foot": {"energy_over_the_terrace_site_eV": 0.078, "nearest_neighbours_A": "1 Ag at 2.78, 1 Ag at 2.90, 1 Ag at 2.93, 1 Ag at 2.94", "distance_beyond_the_edge's_row_A": 2.6, "height_over_the_edge's_row_A": 0.44, "most_displaced_atom_of_the_slab": "Ag, by 0.22 Å", "adatom's_Bader_charge_e": 0.04, "adatom's_Hirshfeld_moment_muB": 0.0, "change_in_the_work_function_eV": 0.11, "adatom's_rough_share_of_the_motion_along_the_path": 0.83, "atoms_around_the_adatom_A": "Bi 0.00 0.00 0.00; Ag -0.02 -0.72 -2.68; Ag -0.02 2.11 -1.98; Ag 1.44 -2.43 -0.79; Ag -1.46 -2.43 -0.79; Ag 2.87 -0.64 -2.45; Ag -2.90 -0.64 -2.44; Ag 2.87 2.17 -2.05; Ag -2.90 2.17 -2.05"}}, "clean_surface": {"work_function_eV": {"r²SCAN+rVV10": 4.22, "PBEsol": 4.33, "RPBE": 3.98}}, "free_atom": {"moment_muB": {"r²SCAN+rVV10": 3.0, "PBEsol": 3.0, "RPBE": 3.0}}, "run_times": ["r²SCAN+rVV10 relaxation of a bulk metal in the DFT code (1 atoms): 8 s on 8 vCPUs (AMD EPYC).", "r²SCAN+rVV10 relaxation of a clean slab (80 atoms): 482 s on 16 vCPUs (AMD EPYC).", "search for sites and paths on the learned potential PET-MAD-S v1.6.0 (81 atoms): 411 s on 8 vCPUs (AMD EPYC).", "r²SCAN+rVV10 single points that steer the search in the DFT code, 3 runs (81 atoms): 22 to 27 s each on one H100.", "search for sites and paths on the learned potential PET-MAD-S v1.6.0, corrected to the DFT points so far, 2 runs (81 atoms): 299 to 500 s each on 8 vCPUs (AMD EPYC, Intel Xeon).", "r²SCAN+rVV10 points that settle a minimum, and its search for lower states, in the DFT code, 3 runs (81 atoms): 36 to 50 s each on one H100.", "r²SCAN+rVV10 points that settle a saddle, and its search for lower states, in the DFT code, 4 runs (81 atoms): 45 to 109 s each on one H100.", "r²SCAN+rVV10 single point of a clean slab, with the search for lower states, in the DFT code (80 atoms): 451 s on 16 vCPUs (AMD EPYC).", "r²SCAN+rVV10 states of a free atom in the DFT code (1 atoms): 44 s on 8 vCPUs (AMD EPYC).", "r²SCAN+rVV10 single points for the adatom's vibrations in the DFT code, 6 runs (81 atoms): 26 to 50 s each on one H100.", "PBEsol relaxation of a bulk metal in the DFT code (1 atoms): 8 s on 8 vCPUs (AMD EPYC).", "PBEsol relaxation of a clean slab, 2 runs (80 atoms): 33 to 220 s each on 16 vCPUs (AMD EPYC).", "PBEsol single point of a clean slab, with the search for lower states, in the DFT code (80 atoms): 230 s on 16 vCPUs (AMD EPYC).", "PBEsol states of a free atom in the DFT code (1 atoms): 13 s on 8 vCPUs (AMD EPYC).", "PBEsol points that settle a minimum, and its search for lower states, in the DFT code, 3 runs (81 atoms): 28 to 33 s each on one H100.", "PBEsol points that settle a saddle, and its search for lower states, in the DFT code, 4 runs (81 atoms): 35 to 47 s each on one H100.", "RPBE relaxation of a bulk metal in the DFT code (1 atoms): 8 s on 8 vCPUs (AMD EPYC).", "RPBE relaxation of a clean slab, 2 runs (80 atoms): 33 to 305 s each on 16 vCPUs (AMD EPYC).", "RPBE single point of a clean slab, with the search for lower states, in the DFT code (80 atoms): 247 s on 16 vCPUs (AMD EPYC).", "RPBE states of a free atom in the DFT code (1 atoms): 14 s on 8 vCPUs (AMD EPYC).", "RPBE points that settle a minimum, and its search for lower states, in the DFT code, 3 runs (81 atoms): 34 to 59 s each on one H100.", "RPBE points that settle a saddle, and its search for lower states, in the DFT code, 4 runs (81 atoms): 38 to 50 s each on one H100."]}